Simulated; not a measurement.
{"formula": "MgSn2O3", "space_group": "Pnma", "property": "point defect", "of": {"defect": "Al on Mg's site"}, "method": {"name": "r²SCAN supercell at one k-point, searched from several starting structures in PBEsol, corrected for its size, and set against HSE06's band edges", "program": "VASP 6.6.1, with our DFT code for the band edges and the permittivity, and pydefect 0.10.1 for the correction"}, "notes": ["Charges from +1 to −1 were calculated, in a supercell of 96 atoms whose images lie 9.6 Å apart. There, at one mean-value k-point, away from Γ, VASP relaxed eleven defect structures with PBEsol, and then, with r²SCAN, the best at each charge that the defect held. A relaxation stops, often at its first step in the second functional, once it is predicted to gain under 4 meV more in the first or 8 meV in the second, and that gain is counted. One that runs out of steps may have up to 50 meV left. The size correction (after Kumagai and Oba) uses a static permittivity of 12 to 20 by axis.", "Only the nearest neighbours are listed, so longer bonds may be left out.", "The remaining notes are on the crystal's structure and ground state.", "The gap in r²SCAN is typically 20 to 30% too narrow, by our tests."], "caution": "Some of these results are doubtful; see the notes after them.", "structure": {"cell": {"a": 6.298, "b": 3.62, "c": 16.485}, "sites": [["Mg", "4c", 0.2205, 0.25, 0.1681], ["Sn", "4c", 0.2677, 0.25, 0.5037], ["Sn", "4c", 0.3571, 0.25, 0.8326], ["O", "4c", 0.0409, 0.25, 0.2675], ["O", "4c", 0.088, 0.25, 0.0513], ["O", "4c", 0.1771, 0.25, 0.6346]], "relaxed_in": "r²SCAN", "starting_structure": "a calculated one from the Open Quantum Materials Database"}, "values": {"host_band_gap_eV": 1.62, "stable_charges": [1], "further_charges_may_be_stable": true, "transition_levels": [], "formation_energy_with_fermi_level_at_valence_band_top_eV": {"+1": 0.06}, "formation_energy_with_fermi_level_in_mid_gap_eV": 0.87, "growth_for_these_energies": {"favours_the_defect": "most", "chemical_potentials_from_elements_at_0_K_eV": {"Al": -4.19, "Mg": -3.18}, "in_equilibrium_with": ["the phases into which the crystal would decompose, in its place", "elemental Sn", "solid SnO₂ from the Materials Project", "solid Mg₂SnO₄ from Alexandria", "solid MgAl₂O₄ from the Materials Project"]}}, "ground_state": {"method": "r²SCAN", "program": "our DFT code", "energy_above_hull_meV_per_atom": 101, "magnetic_order": "none"}, "notes_on_the_results": {"notes": ["Aligned by the mean electrostatic potential, HSE06's valence-band top lies 0.23 eV below r²SCAN's, and its conduction-band bottom 0.12 eV above r²SCAN's, whose gap is 1.27 eV with the supercell's settings. These values leave out spin–orbit coupling, which hardly changes the ground state's gap. Unless it is said below, a deep level stays put while those edges move, so its depth changes by that edge's shift.", "At a charge of +1, it has 5 O at 1.80 to 2.06 Å, where Mg had 5 O at 1.99 to 2.28 Å. At a charge of −1, it has 5 O at 1.80 to 2.01 Å, where Mg had 5 O at 1.99 to 2.28 Å, and one O atom has moved 1.1 Å off its site.", "These energies put the crystal 101 meV per atom above its competing phases of other formulas, so it is taken as level with them, which narrows the chemical potentials' range or fixes them.", "At a charge of −1 the extra electrons spread widely from each of the search's usual starting structures that settled in PBEsol, whose conduction band lies too low. So four distorted starting structures were relaxed again at a k-point where that band lies 0.27 eV higher. The lowest structure that kept those electrons localised was relaxed in r²SCAN at the usual k-point, and kept them there too.", "At a charge of −1, but for the move of the conduction-band bottom to HSE06's, electrons are bound hardly more deeply than in the perfect crystal, if at all, and may lie on the host. So that charge isn't counted. Whether a charge more negative than +1 is stable isn't known, since that turns on an energy that this method can't give.", "These numbers aren't settled, and are only for information. With the Fermi level at the valence-band top, the formation energy came out at 3.10 eV at a charge of −1. Counted from the valence-band top, the runs put the level (+1/−1) at 1.52 eV.", "O₂ is taken as no richer than at 1000 K and 1 bar, and all else is at 0 K. No growth is in equilibrium with so unstable a crystal. Its own atoms' chemical potentials are on average 0.10 eV higher than those that are used, and one element's may be many times that, which would shift the formation energies, but not the levels."], "on_the_method": {"known_error": "Twenty donors' levels were 0.15 eV from measured ones on average, but the seven deeper than 0.1 eV were 0.4 off and the worst 1.4; formation energies were 0.5 eV off for Schottky and Frenkel pairs, nearly all in halides, and a like calculation of neutral oxygen vacancies was 0.8 eV off."}}, "run_times": {"this_property": ["Our DFT code, r²SCAN single point (24 atoms, 30 k-points): 14 s on 4 vCPUs (AMD EPYC).", "Our DFT code, HSE06 single point with band energies (24 atoms, 64 k-points, bands at 1 k-point): 2.7 min on 32 vCPUs (AMD EPYC).", "Our DFT code, r²SCAN single point with band energies (24 atoms, 64 k-points, bands at 4 k-points): 30 s on 4 vCPUs (AMD EPYC).", "Our DFT code, r²SCAN DFPT Γ-point phonons, permittivity and Born charges with their ground state (24 atoms, 48 k-points, 231-point k-mesh for the density and further k-points of its own for the field's response): 4.8 min on 16 vCPUs (AMD EPYC).", "pydefect, finite-size charge corrections, 11 runs: 2 to 3 s each on 4 vCPUs (Intel Xeon), summing to 27 s.", "Its runs, timed or not, include those on the perfect crystal, and any on an element, but not those behind its hull of competing phases."]}}